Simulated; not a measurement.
{"formula": "C5H5CuIN3O2", "space_group": "P2_1/c", "property": "Bader charges", "method": {"name": "r²SCAN+rVV10, with Bader's analysis of the density", "program": "our DFT code", "known_error": "In our tests on over 100 crystals, our DFT code's and VASP's mean charges of an element differed by 0.01 e in the median, and by about 0.3 e at most, in perchlorates, where our DFT code's match a calculation with all the electrons."}, "notes": ["Sites are numbered by element in the order of the structure's list, and are given only where an element's atoms differ by 0.05 e or more.", "A Bader charge is not an oxidation state: in a salt it's usually smaller, and in an alloy it also counts how the atoms share the space.", "Our own script averages the atoms' charges, and gives any maximum of the density on a bond between two like atoms of a non-metal or metalloid to those atoms.", "The values leave out spin–orbit coupling.", "The remaining notes are on the crystal's structure and ground state.", "r²SCAN+rVV10 puts Cu's and Ag's filled d levels too high, so such a compound's gap is typically 0.6 to 1.1 eV too narrow, and can close."], "structure": {"cell": {"a": 4.109, "b": 14.023, "c": 13.879, "beta": 104.32}, "sites": [["Cu", "4e", 0.2102, 0.0492, 0.4542], ["C", "4e", 0.0349, 0.1511, 0.8693], ["C", "4e", 0.0579, 0.7246, 0.9883], ["C", "4e", 0.1117, 0.6172, 0.5594], ["C", "4e", 0.1386, 0.2477, 0.8721], ["C", "4e", 0.1583, 0.6813, 0.4865], ["O", "4e", 0.3681, 0.5655, 0.4026], ["O", "4e", 0.375, 0.7121, 0.3527], ["N", "4e", 0.0916, 0.191, 0.4438], ["N", "4e", 0.2904, 0.219, 0.3049], ["N", "4e", 0.3095, 0.651, 0.4094], ["H", "4e", 0.0776, 0.105, 0.8111], ["H", "4e", 0.0974, 0.675, 0.9324], ["H", "4e", 0.196, 0.5441, 0.5597], ["H", "4e", 0.3319, 0.2392, 0.7502], ["H", "4e", 0.3663, 0.1501, 0.3065], ["I", "4e", 0.3895, 0.0227, 0.6472]], "relaxed_in": "r²SCAN+rVV10", "starting_structure": "a measured one from the Crystallography Open Database"}, "values": {"mean_charges_e": {"Cu": 0.45, "C": 0.4, "O": -0.52, "N": -0.76, "H": 0.26, "I": -0.44}, "charges_of_unlike_sites_e": {"C1": 0.01, "C2": 0.61, "C3": 0.01, "C4": 1.1, "C5": 0.3, "N1": -1.3, "N2": -1.29, "N3": 0.3, "H1": 0.09, "H2": 0.12, "H3": 0.15, "H4": 0.47, "H5": 0.46}, "mean_basin_volumes_Å3": {"Cu": 14.2, "C": 8.9, "O": 16.4, "N": 11.8, "H": 4.7, "I": 42.0}}, "ground_state": {"method": "r²SCAN+rVV10", "program": "our DFT code", "energy_above_hull_meV_per_atom": 338, "magnetic_order": "none"}, "notes_on_the_results": {"notes": ["The remaining notes are on the crystal's structure and ground state.", "Its volume ends 6% smaller than in the measured structure from which it began. The calculation leaves out thermal and zero-point expansion."]}, "run_times": {"this_property": ["Our DFT code, r²SCAN+rVV10 single point with Bader charges (68 atoms, 56 k-points): 34 s on 16 vCPUs (AMD EPYC)."]}}